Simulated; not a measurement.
{"formula": "Y2NiAu3Ga4", "space_group": "P-4m2", "property": "relaxed structure and formation energy", "method": {"name": "r²SCAN", "program": "our DFT code", "known_error": "On alloys and other crystals with few anions or none in our tests, it missed measured formation enthalpies by 0.05 eV per atom and volumes by 1.5% on average. Its competing phases and elements may have used any of our builds. Put on one zero, their energies agreed within 0.13 meV per atom in nine of ten, but about one magnetic run in fifty ended in another state."}, "notes": ["A learned potential took the relaxation's first steps, and DFT finished it. No distortion of lower symmetry was looked for, except any that an order of spins or orbitals brings, so the crystal may be unstable against one.", "The values with spin–orbit coupling rest on a further run, with no atom moved. All the others leave it out. In our tests on six compounds, our DFT code and VASP differed by 0.01 eV per atom on average in the coupling's effect on the formation energy.", "The hull is built from a list of measured and predicted phases of these elements, in the same method. Most of those were relaxed by a learned potential and then loosely by DFT, which in a few left the potential's cell as it was.", "In our tests the cohesive energies of 22 transition metals missed by 0.4 eV per atom on average, and a compound carries its elements' errors in proportion.", "The states at the Fermi level are averaged over about 0.1 eV.", "A label such as Au1 counts that element's sites, in the structure's order.", "The formation energy is relative to hcp Y (ferromagnetic in r²SCAN, unlike the real metal; the moments lower that metal by about 40 meV per Y atom), ferromagnetic fcc Ni, fcc Au and α-Ga.", "Our list of phases has no other structure of this formula, so none was compared."], "structure": {"cell": {"a": 4.17, "c": 10.766}, "sites": [["Y", "2g", 0, 0.5, 0.2382], ["Ni", "1a", 0, 0, 0], ["Au", "1b", 0.5, 0.5, 0], ["Au", "2g", 0, 0.5, 0.6436], ["Ga", "1c", 0.5, 0.5, 0.5], ["Ga", "1d", 0, 0, 0.5], ["Ga", "2g", 0, 0.5, 0.8749]], "relaxed_in": "r²SCAN", "before_relaxation": {"source": "a calculated one from the Alexandria database", "space_group": "P-4m2", "cell": {"a": 4.184, "c": 11.019}, "sites": [["Y", "2g", 0, 0.5, 0.2384], ["Ni", "1a", 0, 0, 0], ["Au", "1b", 0.5, 0.5, 0], ["Au", "2g", 0, 0.5, 0.6465], ["Ga", "1c", 0.5, 0.5, 0.5], ["Ga", "1d", 0, 0, 0.5], ["Ga", "2g", 0, 0.5, 0.8744]]}}, "values": {"formation_energy_eV_per_atom": -0.638, "energy_above_hull_meV_per_atom": 64, "cohesive_energy_eV_per_atom": 4.09, "band_gap_eV": 0.0, "states_at_fermi_level_per_eV_per_atom": 0.5, "unenhanced_sommerfeld_coefficient_mJ_per_K2_per_mol_of_atoms": 1.17, "density_g_per_cm3": 9.81, "volume_Å3_per_atom": 18.72, "magnetic_order": "none", "formation_energy_with_spin_orbit_eV_per_atom": -0.665, "band_gap_with_spin_orbit_eV": 0.0, "states_at_fermi_level_with_spin_orbit_per_eV_per_atom": 0.49, "dimensions_of_bonding": 3, "is_polar": false, "nearest_neighbours_Å": {"Au–Ga": 2.48, "Ni–Ga": 2.48, "Y–Ga": 3.19}, "neighbours": {"Y": "8 Ga (4 at 3.19 and 4 at 3.51 Å), 6 Au (4 at 3.21 and 2 at 3.31 Å) and 2 Ni at 3.31 Å", "Ni": "4 Ga at 2.48 Å, 4 Au at 2.95 Å and 4 Y at 3.31 Å [distorted cuboctahedron]", "Au1": "4 Ga at 2.48 Å, 4 Ni at 2.95 Å and 4 Y at 3.31 Å [distorted cuboctahedron]", "Au2": "5 Ga (1 at 2.49 and 4 at 2.60 Å) and 4 Y at 3.21 Å", "Ga1 and Ga2": "4 Au at 2.60 Å, 4 Ga at 2.95 Å and 4 Y at 3.51 Å [distorted cuboctahedron]", "Ga3": "2 Ni at 2.48 Å, 3 Au (2 at 2.48 and 1 at 2.49 Å) and 4 Y at 3.19 Å"}, "lowest_mixture_of_other_formulas": [{"formula": "YAu2Ga2", "space_group": "P4/nmm", "share_of_atoms": 0.375, "formation_energy_eV_per_atom": -0.667, "structure_is_from": "OQMD"}, {"formula": "YAuGa", "space_group": "Imm2", "share_of_atoms": 0.3, "formation_energy_eV_per_atom": -0.921, "structure_is_by_analogy": true}, {"formula": "Ni2Ga3", "space_group": "P-3m1", "share_of_atoms": 0.25, "formation_energy_eV_per_atom": -0.426, "structure_is_from": "the Materials Project"}, {"formula": "YAu2", "space_group": "I4/mmm", "share_of_atoms": 0.075, "formation_energy_eV_per_atom": -0.919, "structure_is_from": "the Materials Project"}], "energy_above_that_mixture_meV_per_atom": 64}, "notes_on_the_results": {"notes": ["No lower state came from starting with parallel or opposed spins."]}, "run_times": {"relaxation_and_ground_state": ["The learned potential PET-OMat, first guess at the structure, which DFT may not use (10 atoms): 6 s on 4 vCPUs (AMD EPYC).", "Our DFT code, r²SCAN single point, 8 runs (10 atoms): from 11 s (196 k-points, light settings) to 29 s (196 k-points, spin-polarised, light settings) on 4 vCPUs (AMD EPYC), summing to 2.6 min.", "Our DFT code, r²SCAN single point, 3 runs (20 atoms, spin-polarised, light settings): from 24 s (98 k-points) to 32 s (128 k-points) on 16 vCPUs (AMD EPYC), summing to 82 s.", "Our DFT code, r²SCAN relaxation (10 atoms, 196 k-points, 6 steps): 35 s on 4 vCPUs (AMD EPYC).", "Our DFT code, r²SCAN relaxation (10 atoms, 486 k-points, 6 steps): 20 s on 16 vCPUs (AMD EPYC).", "Our DFT code, r²SCAN single point with band energies (10 atoms, 256 k-points, bands at 126 k-points): 17 s on 16 vCPUs (Intel Xeon).", "Our DFT code, r²SCAN single point with density of states (10 atoms, 147 k-points, 1,176-point k-mesh for the density of states): 30 s on 4 vCPUs (AMD EPYC).", "Our DFT code, r²SCAN+SOC single point with density of states (10 atoms, 147 k-points, 1,176-point k-mesh for the density of states): 38 s on 16 vCPUs (AMD EPYC).", "Together these used 57 vCPU-minutes."]}}